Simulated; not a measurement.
{"formula": "SrAlO(BO3)", "space_group": "Pccn", "property": "elastic stiffness", "method": {"name": "r²SCAN, from the stresses under strains of about 1% with the atoms relaxed, at 0 K", "program": "dft", "known_error": "In our tests of r²SCAN on semiconductors and insulators without moments, the bulk modulus was typically 6% from the measured one (167 crystals), and the shear modulus 4%, mostly too high (57)."}, "notes": ["The constants are the independent ones, in Voigt's notation, with x along a and y in the plane of a and b.", "The first three moduli are a polycrystal's, as Hill's means of Reuss's and Voigt's bounds, and they give the sound speeds and the Debye temperature. The hydrostatic bulk modulus is a single crystal's, in the limit of zero pressure. The minimum conductivity is Cahill's estimate of what vibrations alone would carry in the same solid fully disordered, at high temperature, and isn't the crystal's.", "An elastically stable crystal can still have unstable vibrations.", "The remaining notes are on the crystal's structure and ground state.", "The gap in r²SCAN is typically 20 to 30% too narrow, by our tests."], "caution": "The crystal's structure or ground state is in some doubt; see the notes after the results.", "values": {"bulk_modulus_GPa": 72.0, "shear_modulus_GPa": 23.1, "young_modulus_GPa": 62.5, "poisson_ratio": 0.36, "elastically_stable": true, "elastic_constants_GPa": {"C11": 163, "C12": 57.8, "C13": 37.1, "C22": 97.0, "C23": 47.1, "C33": 116, "C44": 14.7, "C55": 13.4, "C66": 22.6}, "density_g_per_cm3": 3.42, "hydrostatic_bulk_modulus_GPa": 70.7, "bulk_modulus_bounds_GPa": [70.7, 73.3], "shear_modulus_bounds_GPa": [20.4, 25.7], "universal_anisotropy_index": 1.3, "bulk_over_shear_modulus": 3.12, "young_moduli_along_x_y_z_GPa": [128, 65.7, 92.0], "linear_compressibilities_along_x_y_z_per_TPa": [2.77, 6.09, 5.28], "longitudinal_sound_speed_km_per_s": 5.48, "transverse_sound_speed_km_per_s": 2.6, "mean_sound_speed_km_per_s": 2.92, "debye_temperature_K": 369, "minimum_lattice_thermal_conductivity_W_per_m_K": 1.1}, "structure": {"cell": {"a": 8.894, "b": 14.256, "c": 5.799}, "sites": [["Sr", "8e", 0.081, 0.1508, 0.2102], ["Al", "8e", 0.2091, 0.5712, 0.6282], ["B", "8e", 0.0977, 0.0873, 0.7136], ["O", "8e", 0.0262, 0.5384, 0.7188], ["O", "8e", 0.1164, 0.1801, 0.7629], ["O", "8e", 0.1965, 0.6244, 0.3571], ["O", "8e", 0.2093, 0.0429, 0.5856]], "relaxed_in": "r²SCAN", "starting_structure": "a calculated one from the Materials Project"}, "ground_state": {"method": "r²SCAN", "program": "dft", "energy_above_hull_meV_per_atom": 70, "magnetic_order": "none"}, "notes_on_the_results": {"notes": ["The remaining notes are on the crystal's structure and ground state.", "The crystal's relaxation moved far from the starting structure.", "Another structure of this formula, one from OQMD in space group Pccn too but with its atoms arranged differently, lies 69 meV per atom below the crystal."]}, "run_times": {"this_property": ["r²SCAN relaxation in a fixed cell for the elastic constants, 7 runs (56 atoms, 30 k-points): from 31 s (4 steps) to 63 s (6 steps) on 16 vCPUs (AMD EPYC), summing to 6.2 min."]}}